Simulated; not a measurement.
{"material": "amorphous B₆₀H₃₄Si₆ at 1.976 g/cm³", "family": "covalent amorphous films", "design": {"base": "B", "second": "H", "second_percent": 34, "third": "Si", "third_percent": 6, "fourth": null, "fourth_percent": 0, "packing": 97}, "nominal_atomic_percent": {"B": 60.0, "H": 34.0, "Si": 6.0}, "method": "One cell of this glass, which learned potentials quenched from the melt and DFT then relaxed. One cell's values scatter about the glass's. Springs hindered gas molecules from forming while it was hot, and where there is Si they also hinder any O from bonding to C or H. The density is an input. So fast a quench leaves far more dangling bonds than a real film has, and the composition may really crystallise or unmix. VASP then calculated the cells in r²SCAN+rVV10 at one k-point, without spin. A cell counts as relaxed if no force is over 0.15 eV/Å. A learned potential proposes how the ions follow a strain or a field, and directions in which it slides are pinned. That can leave one cell's modulus a fifth too high. The moduli are Voigt's averages, an upper bound. Neighbours are counted within 0.4 Å of the sum of their covalent radii but not across four-membered rings, and their means are over the atoms other than hydrogen. The mean bond length averages each kind of bond's median, and leaves out bonds to hydrogen. The formation energy is from the elements' crystals and molecules, whose runs had their own cutoff and k-meshes, with no correction. The electrons' responses are plain r²SCAN's. The spectrum is of independent electrons on a finer mesh, with the empty bands raised by HSE06's shift. The index is at 633 nm, from ε∞ in a finite field, with that spectrum's dispersion. A defect's absorption can pull a cell's index below √ε∞.", "check_against_measurements": {"summary": "Against measurements on deposited films, at their measured densities, this method's mean error, and its root-mean-square error in a change, were: Young's modulus 15% high and 31% (9 cases, and 4 with no value); index 31% high and 76% (10 cases, and 7 with no value); dielectric constant κ 4% low and 23% (13 cases, and 1 with no value). Over amorphous materials of all sorts, they were 1% high and 2% for 50 bond lengths, and 1% high and 13% for 53 coordination numbers. The index did no better than predicting no change. No formation energy or thermal conductivity was compared.", "properties": {"Young's modulus": {"bar": "missed, with an error in a change of 31%, against a bar of 22% and 143% for predicting no change", "least_change_taken_as_resolved": "37%"}, "dielectric constant κ": {"bar": "missed, with an error in a change of 23%, against a bar of 15% and 40% for predicting no change", "least_change_taken_as_resolved": "27%"}, "mean bond length": {"bar": "missed, with an error in a change of 2.7% among films, against a bar of 2% and 22% for predicting no change", "least_change_taken_as_resolved": "4%"}, "mean coordination number": {"bar": "missed, with an error in a change of 13% (15% among films), against a bar of 10% and 69% for predicting no change", "least_change_taken_as_resolved": "17%"}}, "failed": {"refractive index": "an error in a change of 76%, against a bar of 3.5% and 18% for predicting no change"}}, "atoms_in_the_cell": {"B": 78, "H": 44, "Si": 7}, "density_g_per_cm3": 1.976, "youngs_modulus_gpa": 170.366, "mean_coordination": 6.071, "mean_bond_length_angstrom": 1.813, "formation_energy_ev_per_atom": 0.084, "pressure_gpa": 7.852, "bulk_modulus_gpa": 111.325, "shear_modulus_gpa": 68.423, "failures": [], "structure_from_the_learned_potential": {"cubic_cell_side_angstrom": 9.694, "positions_angstrom": {"B": [[8.832, 5.742, 8.883], [1.076, 1.16, 3.936], [6.881, 8.435, 2.182], [4.386, 0.843, 6.785], [5.79, 3.42, 7.382], [7.788, 2.474, 3.089], [6.987, 1.307, 9.617], [3.567, 1.014, 8.24], [6.55, 5.557, 1.59], [6.284, 0.734, 6.82], [5.882, 5.733, 4.927], [0.526, 6.918, 5.073], [4.231, 6.573, 4.746], [9.62, 4.115, 4.633], [8.455, 2.808, 4.643], [6.776, 2.932, 8.914], [2.553, 3.261, 2.584], [1.743, 2.205, 1.453], [4.244, 0.763, 0.058], [0.036, 6.974, 0.136], [5.348, 2.13, 6.249], [1.929, 7.441, 7.637], [5.106, 8.619, 2.558], [1.423, 7.937, 6.089], [1.414, 4.13, 3.563], [5.665, 6.331, 8.303], [8.123, 7.273, 9.553], [9.642, 5.402, 5.764], [3.772, 4.552, 2.536], [8.311, 7.596, 6.879], [7.402, 6.748, 8.097], [3.452, 7.445, 3.135], [7.511, 6.853, 2.689], [7.154, 6.755, 4.412], [0.632, 1.03, 2.214], [4.555, 4.87, 4.133], [3.921, 2.386, 9.217], [4.663, 5.443, 1.311], [7.614, 1.553, 8.055], [8.134, 4.109, 3.552], [6.897, 5.277, 3.465], [4.627, 8.219, 4.178], [0.172, 5.139, 7.493], [3.143, 5.729, 3.627], [6.819, 0.039, 8.415], [5.556, 6.619, 0.405], [2.026, 2.629, 4.217], [4.983, 9.629, 8.201], [5.12, 3.513, 8.913], [2.33, 1.546, 2.873], [5.452, 1.997, 0.435], [9.223, 8.561, 9.409], [3.186, 6.138, 2.006], [5.507, 4.533, 2.583], [6.368, 8.35, 3.845], [4.875, 4.879, 7.718], [8.514, 6.79, 5.408], [4.037, 2.508, 7.424], [5.787, 0.047, 0.062], [1.066, 6.188, 8.642], [8.677, 3.492, 1.867], [5.71, 8.307, 0.96], [6.945, 2.387, 6.773], [0.15, 2.445, 1.032], [4.628, 5.187, 9.333], [5.751, 7.432, 5.158], [1.417, 6.124, 6.543], [1.068, 3.822, 1.719], [1.154, 7.952, 9.071], [8.374, 5.797, 6.938], [4.223, 7.442, 1.385], [0.316, 2.271, 4.965], [9.018, 1.322, 3.684], [9.393, 8.246, 5.702], [7.04, 7.177, 1.061], [9.652, 4.619, 2.903], [8.67, 1.72, 1.907], [7.861, 8.433, 8.273]], "H": [[0.718, 9.601, 1.854], [0.007, 2.356, 9.557], [1.862, 5.483, 9.148], [2.096, 1.735, 0.463], [4.728, 0.042, 2.523], [3.431, 7.881, 0.621], [3.502, 0.271, 0.817], [1.182, 2.266, 7.864], [8.798, 1.489, 7.963], [4.704, 1.887, 3.32], [0.823, 7.046, 3.817], [5.247, 2.414, 5.111], [2.482, 0.51, 8.285], [6.753, 0.046, 5.992], [2.814, 2.672, 5.094], [7.744, 2.739, 5.779], [6.861, 9.328, 4.281], [8.495, 0.322, 3.986], [2.03, 5.27, 4.066], [3.491, 5.478, 9.144], [7.869, 1.201, 0.97], [2.501, 8.158, 3.195], [3.1, 7.514, 7.8], [3.076, 3.059, 9.652], [7.676, 9.292, 2.078], [1.407, 0.111, 4.435], [9.043, 9.202, 5.13], [0.567, 7.014, 1.343], [1.969, 8.448, 0.078], [2.355, 5.448, 6.325], [9.2, 9.474, 0.44], [3.14, 0.701, 2.823], [4.102, 9.155, 4.699], [5.844, 7.899, 6.225], [0.395, 3.991, 7.661], [3.157, 3.151, 6.974], [4.301, 3.967, 4.838], [6.684, 1.899, 3.195], [2.194, 6.134, 1.4], [4.998, 7.145, 7.789], [4.679, 8.517, 8.024], [1.27, 4.598, 0.862], [3.615, 6.636, 5.746], [3.954, 5.004, 6.997]], "Si": [[2.644, 9.671, 6.081], [9.449, 6.536, 2.613], [6.537, 5.149, 6.665], [7.772, 4.37, 0.323], [0.219, 8.999, 7.523], [5.471, 2.62, 2.314], [0.907, 1.427, 6.69]]}}, "structure_relaxed_by_dft": {"cubic_cell_side_angstrom": 9.694, "positions_angstrom": {"B": [[8.765, 5.725, 8.844], [1.047, 1.144, 3.949], [6.842, 8.434, 2.109], [4.476, 0.818, 6.732], [5.821, 3.38, 7.365], [7.781, 2.503, 3.111], [6.959, 1.34, 9.585], [3.615, 0.955, 8.141], [6.517, 5.551, 1.563], [6.4, 0.776, 6.727], [5.897, 5.655, 4.831], [0.671, 6.91, 5.216], [4.253, 6.546, 4.734], [9.67, 4.163, 4.613], [8.506, 2.863, 4.623], [6.72, 2.934, 8.973], [2.548, 3.245, 2.584], [1.73, 2.198, 1.434], [4.191, 0.717, 9.693], [9.612, 6.888, 0.281], [5.379, 2.104, 6.156], [1.937, 7.484, 7.851], [5.032, 8.572, 2.508], [1.5, 7.949, 6.297], [1.43, 4.187, 3.512], [5.65, 6.315, 8.205], [8.038, 7.239, 9.497], [0.0, 5.368, 5.852], [3.781, 4.552, 2.507], [8.207, 7.548, 6.819], [7.329, 6.753, 8.04], [3.493, 7.505, 3.037], [7.527, 6.908, 2.66], [7.215, 6.687, 4.38], [0.623, 1.033, 2.215], [4.482, 4.881, 4.134], [3.886, 2.351, 9.162], [4.596, 5.462, 1.238], [7.569, 1.584, 7.988], [8.201, 4.167, 3.486], [6.951, 5.299, 3.374], [4.652, 8.179, 4.137], [0.17, 5.106, 7.554], [3.124, 5.743, 3.595], [6.823, 0.053, 8.365], [5.506, 6.594, 0.374], [2.0, 2.63, 4.212], [5.002, 9.586, 8.168], [5.053, 3.488, 8.818], [2.289, 1.509, 2.871], [5.389, 1.952, 0.435], [9.17, 8.514, 9.438], [3.102, 6.151, 1.992], [5.511, 4.552, 2.613], [6.451, 8.253, 3.764], [4.885, 4.865, 7.66], [8.631, 6.751, 5.385], [4.116, 2.501, 7.391], [5.783, 0.036, 0.007], [0.995, 6.169, 8.747], [8.717, 3.531, 1.839], [5.658, 8.298, 0.909], [6.962, 2.431, 6.655], [0.132, 2.41, 1.023], [4.576, 5.197, 9.261], [5.787, 7.407, 5.093], [1.429, 6.134, 6.699], [1.065, 3.813, 1.705], [1.115, 7.87, 9.285], [8.336, 5.736, 6.939], [4.158, 7.372, 1.279], [0.336, 2.26, 5.003], [9.001, 1.312, 3.678], [9.41, 8.227, 5.796], [6.962, 7.162, 1.006], [9.691, 4.751, 2.871], [8.657, 1.751, 1.933], [7.844, 8.428, 8.251]], "H": [[0.657, 9.606, 1.843], [9.674, 2.267, 9.55], [1.787, 5.441, 9.223], [2.134, 1.758, 0.453], [4.664, 0.001, 2.474], [3.418, 7.789, 0.461], [3.431, 0.216, 0.745], [1.263, 2.286, 7.893], [8.76, 1.57, 7.938], [4.728, 1.852, 3.345], [1.209, 6.914, 4.18], [5.251, 2.426, 5.031], [2.527, 0.404, 8.133], [6.905, 0.089, 5.914], [2.785, 2.686, 5.093], [7.754, 2.919, 5.722], [6.957, 9.22, 4.218], [8.457, 0.325, 4.005], [2.044, 5.265, 4.123], [3.445, 5.508, 9.039], [7.836, 1.239, 0.941], [2.546, 8.226, 3.084], [3.104, 7.539, 8.036], [3.024, 3.052, 9.533], [7.59, 9.349, 2.011], [1.355, 0.081, 4.439], [9.117, 9.226, 5.258], [0.591, 7.833, 2.727], [1.852, 8.369, 0.372], [2.41, 5.5, 6.525], [9.089, 9.458, 0.437], [3.116, 0.675, 2.823], [4.15, 9.131, 4.664], [5.916, 7.889, 6.164], [0.427, 3.968, 7.772], [3.224, 3.122, 6.925], [4.192, 3.993, 4.855], [6.687, 1.957, 3.272], [2.067, 6.167, 1.443], [4.944, 7.055, 7.623], [4.686, 8.482, 7.978], [1.314, 4.569, 0.842], [3.666, 6.608, 5.762], [4.022, 4.942, 6.869]], "Si": [[2.715, 0.004, 6.072], [9.485, 6.689, 2.254], [6.527, 5.112, 6.598], [7.733, 4.385, 0.332], [0.282, 9.042, 7.656], [5.404, 2.631, 2.309], [0.972, 1.42, 6.739]]}}, "run_times": ["melt and quenches on learned NEPs in LAMMPS, and an anneal on PET-MAD-S 1.6, 6 runs (129 to 132 atoms): 6,360 to 11,001 s each on 4 vCPUs (AMD EPYC, Intel Xeon).", "r²SCAN+rVV10 relaxation in VASP, 6 runs (129 to 132 atoms): 444 to 941 s each on 16 vCPUs (AMD EPYC, Intel Xeon).", "r²SCAN response to a field in VASP, 4 runs (130 to 132 atoms): 635 to 1,255 s each on 16 vCPUs (AMD EPYC).", "r²SCAN+rVV10 force constants in VASP, 4 runs (130 to 132 atoms): 451 to 793 s each on 16 vCPUs (AMD EPYC, Intel Xeon).", "r²SCAN+rVV10 elastic constants in VASP, with no result: 749 s on 16 vCPUs (AMD EPYC).", "HSE06 levels in VASP, 4 runs (130 to 132 atoms): 36 to 74 s each on 16 vCPUs (AMD EPYC, Intel Xeon).", "r²SCAN optical spectrum in VASP, 4 runs (130 to 132 atoms): 183 to 390 s each on 16 vCPUs (AMD EPYC).", "r²SCAN+rVV10 elastic constants in VASP, 5 runs (129 to 132 atoms): 695 to 1,618 s each on 16 vCPUs (AMD EPYC)."]}